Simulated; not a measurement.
{"material": "amorphous SiO₂/largely crystalline HfO₂ with an oxide layer of 50% Ge and 50% Ra", "family": "dipole layers between amorphous silica and largely crystalline hafnia", "design": {"dopant": "Ra", "codopant": "Ge", "share": 50}, "added_cations_1e14_per_cm2": {"Ge": 3.63, "Ra": 3.63}, "method": "Learned potentials made this structure. NEP89 quenched the two films, and PET-MAD relaxed them, and then, with every mass set to 25 u, melted the middle of the stack at 5000 K, held it at 3200 K for 4.5 ps, cooled it to 1400 K in 9 ps and then to 100 K, and relaxed it. r²SCAN at 500 eV (PAW, Γ point, dipole correction) then relaxed it for up to 12 steps, towards 0.12 eV/Å. Atoms tagged 0 stayed where the potentials put them, and those tagged 2 moved as one body. The undoped stacks' and crystalline oxides' values were calculated beforehand in the DFT code, with the same PAW files. A threshold shift is the vacuum step of a blank, which is the same stack with a layer of HfO₂, less this stack's.", "check_against_measurements": "This method missed its check: for six elements, differences between mean shifts were 0.32 V off, where 0.25 was allowed and predicting no change gives 0.44. That supports a large change's direction, and not its size. The other quantities are unchecked. No measured shift was compared for Ge. No measured shift was compared for Ra.", "limits": "There is no silicon channel, gate metal or fixed charge, and the layer was put at the interface by hand. The potentials have no explicit long-range electrostatics. PET-MAD's energies favour large dipoles more than r²SCAN's do, so it probably exaggerates differences between layers. The slab's free faces can set its gap. The melt's height is fixed by an assumed volume for each oxide, which the added thickness mostly repeats.", "note": "This is one small glass. Its step scatters from glass to glass by 0.6 to 1.2 V, depending on the layer, so only the mean of many is a prediction. A state's shares are as the DFT code divides it among the atoms, and another division would give other shares.", "zero_of_the_shifts": "The blank only adds HfO₂ to HfO₂, which should shift nothing, yet its vacuum step lies 0.26 ± 0.05 V from that of the stack with no layer, for an unknown cause. So the zero of these shifts is unsure by about that much, and those from the blank were mostly more negative than the measured ones.", "threshold_shift_of_all_cells_V": {"mean": -0.895, "standard_error": 0.082, "cells": 118, "mean_from_the_stack_with_no_layer": -0.644}, "r2SCAN": {"vacuum_step_hafnia_less_silica_eV": -0.113, "slab_gap_eV": 3.412, "highest_filled_state_shares": {"O": 0.93, "Si": 0.0, "Hf": 0.04, "Ra": 0.03, "Ge": 0.0}, "lowest_empty_state_shares": {"O": 0.64, "Si": 0.13, "Hf": 0.05, "Ra": 0.04, "Ge": 0.15}, "threshold_shift_V": -1.527, "largest_force_left_eV_per_angstrom": 0.096, "dopants": {"Ge": {"effective_coordination_number": 3.97, "oxygen_bond_angstrom": 1.752, "share_of_its_oxygens_on_Si": 0.56, "share_of_its_oxygens_on_Hf": 0.38}, "Ra": {"effective_coordination_number": 6.2, "oxygen_bond_angstrom": 2.824, "share_of_its_oxygens_on_Si": 0.23, "share_of_its_oxygens_on_Hf": 0.73}}, "Si_O_Si_bridges": 43, "oxygens_on_one_Si": 10, "O_O_bonds": 0}, "HSE06_on_that_structure": {"vacuum_step_hafnia_less_silica_eV": -0.178, "slab_gap_eV": 4.469}, "structure_from_the_learned_potentials": {"cell_angstrom": [10.5, 10.5, 30.0], "elements": "O O Si O Si O Si O O O O Si O Si O O Si O O O O O O Si O O O O Si O O O Si Si Si O O Si O O Si O Si O O Si Si O O Si O Si Si O Si Si O O O O O O O O O O O Si O O Si Si O O Hf Hf O O O Hf Hf O O O O Hf Hf O Hf O Hf Hf O O O O O O O Hf Hf O O O O O O O O O Hf Hf O O O Hf Hf O O Hf O Hf O O O O Hf O Hf Hf O Hf Hf O O O O O Hf O Hf O O O O Ra Ge O O O O Ge O O O O Ra Ge O Ge Ra Ra O O", "tags": "00001100111011010101000000110000100001011011001110101111010001100100101011122122111212212221211121221111211112211212122221222111222112221212122111111111111111111111", "positions_angstrom": [[2.664, 7.051, 7.688], [5.564, 3.476, 8.159], [6.219, 0.589, 7.189], [2.446, 10.055, 9.099], [4.315, 4.083, 11.976], [8.923, 0.286, 9.844], [6.163, 3.412, 6.658], [1.375, 8.033, 5.655], [8.442, 9.227, 11.908], [5.754, 8.093, 12.023], [9.454, 1.224, 12.198], [8.824, 4.387, 7.477], [4.535, 5.673, 12.16], [5.101, 10.038, 15.281], [7.292, 1.156, 8.301], [1.363, 5.334, 10.762], [5.41, 6.345, 6.165], [4.116, 7.127, 10.048], [6.736, 7.254, 5.856], [0.452, 9.885, 10.742], [0.376, 8.959, 7.906], [8.032, 5.595, 8.156], [9.531, 3.603, 8.717], [0.558, 3.048, 8.739], [3.46, 4.846, 8.737], [6.916, 9.828, 6.454], [5.161, 3.284, 13.056], [6.072, 8.718, 15.567], [0.179, 8.973, 6.308], [4.008, 6.889, 5.471], [3.392, 2.081, 8.759], [5.607, 4.732, 5.841], [1.377, 3.899, 11.5], [7.649, 8.38, 6.647], [3.836, 6.4, 8.615], [9.908, 4.815, 6.336], [5.872, 1.86, 6.192], [9.519, 10.354, 11.261], [5.21, 6.528, 7.764], [1.409, 7.775, 10.152], [8.198, 2.342, 12.114], [7.77, 8.082, 8.257], [4.388, 7.226, 11.658], [9.813, 6.635, 9.499], [9.162, 8.438, 6.009], [3.307, 0.58, 8.137], [8.263, 6.84, 9.126], [0.389, 3.916, 12.81], [7.496, 7.156, 10.516], [0.934, 4.253, 6.23], [10.038, 6.54, 12.097], [4.21, 3.451, 9.023], [7.374, 0.671, 9.818], [2.777, 3.613, 12.21], [1.118, 9.189, 9.379], [7.047, 8.583, 11.172], [0.987, 2.714, 5.609], [4.733, 3.517, 10.542], [1.383, 4.032, 7.76], [1.86, 5.415, 5.597], [4.829, 0.07, 7.885], [1.02, 2.874, 10.294], [7.164, 1.808, 10.982], [2.594, 0.757, 6.682], [7.766, 3.491, 6.677], [3.644, 9.524, 14.867], [0.278, 0.039, 5.802], [2.464, 6.873, 6.068], [7.188, 6.417, 16.806], [0.528, 1.597, 7.99], [0.41, 6.626, 10.665], [1.073, 1.298, 6.461], [5.206, 2.282, 18.4], [3.185, 4.424, 16.579], [3.849, 2.624, 16.909], [2.552, 8.703, 24.108], [1.082, 8.706, 22.715], [8.019, 0.231, 16.527], [9.052, 8.714, 22.508], [2.554, 1.701, 24.108], [8.707, 5.146, 16.519], [9.181, 8.312, 18.085], [2.661, 2.745, 19.034], [1.406, 10.454, 24.529], [1.028, 9.393, 13.871], [2.553, 5.199, 24.106], [10.47, 3.452, 22.992], [0.121, 10.47, 17.135], [7.806, 5.204, 24.092], [3.851, 6.952, 24.478], [5.216, 6.953, 23.002], [4.271, 1.561, 20.188], [3.85, 10.452, 24.483], [10.323, 3.47, 20.762], [5.554, 2.848, 15.658], [8.117, 3.286, 16.489], [9.053, 1.703, 22.51], [10.465, 6.183, 16.512], [1.085, 5.202, 22.709], [5.214, 10.453, 23.005], [0.988, 3.9, 19.114], [8.104, 10.188, 20.296], [9.475, 5.117, 18.555], [2.332, 7.041, 14.907], [3.798, 8.707, 22.522], [10.319, 0.876, 19.631], [7.731, 3.676, 20.411], [4.943, 3.244, 20.945], [6.304, 8.691, 18.468], [6.328, 8.704, 22.709], [5.217, 3.452, 23.002], [6.872, 1.76, 17.048], [5.286, 10.414, 20.832], [6.33, 1.701, 22.716], [8.499, 3.926, 11.828], [10.471, 6.953, 22.991], [0.081, 6.994, 18.461], [9.103, 6.956, 24.46], [6.66, 10.451, 24.527], [7.805, 8.704, 24.094], [9.056, 5.205, 22.507], [8.957, 10.26, 18.294], [1.406, 3.453, 24.529], [9.101, 10.456, 24.471], [3.802, 1.7, 22.522], [0.373, 2.787, 17.692], [1.403, 0.985, 18.269], [10.485, 6.698, 20.561], [7.808, 1.702, 24.098], [10.468, 10.456, 22.995], [3.85, 3.449, 24.478], [6.723, 8.689, 20.439], [8.714, 1.925, 20.453], [6.33, 5.204, 22.708], [6.661, 3.457, 24.523], [1.408, 6.95, 24.524], [7.638, 6.867, 20.293], [9.101, 3.455, 24.463], [2.601, 6.38, 16.741], [3.802, 5.199, 22.522], [8.823, 5.361, 20.5], [1.084, 1.704, 22.713], [6.662, 6.955, 24.522], [7.853, 1.588, 18.715], [3.192, 7.985, 12.43], [0.159, 1.88, 15.116], [6.016, 7.738, 17.038], [5.138, 0.51, 16.562], [2.392, 1.432, 16.5], [8.907, 5.324, 14.421], [4.44, 6.995, 17.294], [2.508, 8.523, 13.974], [2.799, 0.23, 19.485], [1.666, 7.943, 17.732], [7.64, 2.269, 13.647], [5.167, 7.304, 20.87], [2.852, 8.224, 20.198], [5.94, 2.179, 14.085], [1.834, 5.608, 18.646], [9.48, 5.012, 12.837], [9.55, 8.387, 15.042], [5.483, 5.109, 19.424], [5.652, 0.457, 14.006], [6.539, 9.828, 10.235]]}, "structure_after_r2SCAN": {"cell_angstrom": [10.5, 10.5, 30.0], "elements": "O O Si O Si O Si O O O O Si O Si O O Si O O O O O O Si O O O O Si O O O Si Si Si O O Si O O Si O Si O O Si Si O O Si O Si Si O Si Si O O O O O O O O O O O Si O O Si Si O O Hf Hf O O O Hf Hf O O O O Hf Hf O Hf O Hf Hf O O O O O O O Hf Hf O O O O O O O O O Hf Hf O O O Hf Hf O O Hf O Hf O O O O Hf O Hf Hf O Hf Hf O O O O O Hf O Hf O O O O Ra Ge O O O O Ge O O O O Ra Ge O Ge Ra Ra O O", "tags": "00001100111011010101000000110000100001011011001110101111010001100100101011122122111212212221211121221111211112211212122221222111222112221212122111111111111111111111", "positions_angstrom": [[2.664, 7.051, 7.688], [5.564, 3.476, 8.159], [6.219, 0.589, 7.189], [2.446, 10.055, 9.099], [4.396, 4.03, 11.972], [8.928, 0.171, 9.78], [6.163, 3.412, 6.658], [1.375, 8.033, 5.655], [8.449, 9.205, 11.888], [5.774, 8.055, 12.027], [9.547, 1.193, 12.087], [8.824, 4.387, 7.477], [4.615, 5.622, 12.145], [5.335, 9.847, 15.138], [7.292, 1.156, 8.301], [1.399, 5.288, 10.723], [5.41, 6.345, 6.165], [4.16, 7.102, 10.035], [6.736, 7.254, 5.856], [0.463, 9.798, 10.724], [0.376, 8.959, 7.906], [8.032, 5.595, 8.156], [9.531, 3.603, 8.717], [0.558, 3.048, 8.739], [3.46, 4.846, 8.737], [6.916, 9.828, 6.454], [5.255, 3.184, 13.002], [6.303, 8.508, 15.385], [0.179, 8.973, 6.308], [4.008, 6.889, 5.471], [3.392, 2.081, 8.759], [5.607, 4.732, 5.841], [1.435, 3.866, 11.492], [7.649, 8.38, 6.647], [3.836, 6.4, 8.615], [9.908, 4.815, 6.336], [5.872, 1.86, 6.192], [9.534, 10.296, 11.214], [5.21, 6.528, 7.764], [1.463, 7.715, 10.085], [8.3, 2.311, 12.046], [7.77, 8.082, 8.257], [4.422, 7.174, 11.652], [9.835, 6.642, 9.474], [9.162, 8.438, 6.009], [3.307, 0.58, 8.137], [8.279, 6.838, 9.128], [0.47, 3.864, 12.806], [7.504, 7.143, 10.506], [0.934, 4.253, 6.23], [10.1, 6.49, 12.06], [4.21, 3.451, 9.023], [7.396, 0.622, 9.801], [2.852, 3.577, 12.158], [1.145, 9.145, 9.37], [7.051, 8.567, 11.178], [0.987, 2.714, 5.609], [4.789, 3.5, 10.513], [1.383, 4.032, 7.76], [1.86, 5.415, 5.597], [4.829, 0.07, 7.885], [1.049, 2.852, 10.274], [7.238, 1.778, 10.937], [2.594, 0.757, 6.682], [7.766, 3.491, 6.677], [3.861, 9.354, 14.763], [0.278, 0.039, 5.802], [2.464, 6.873, 6.068], [7.408, 6.215, 16.711], [0.528, 1.597, 7.99], [0.453, 6.586, 10.635], [1.073, 1.298, 6.461], [5.502, 2.069, 18.263], [3.436, 4.268, 16.423], [4.062, 2.476, 16.844], [2.936, 8.435, 23.943], [1.466, 8.438, 22.549], [8.34, 0.058, 16.342], [9.437, 8.446, 22.342], [2.938, 1.433, 23.942], [8.932, 4.958, 16.444], [9.43, 8.089, 17.941], [2.969, 2.552, 18.841], [1.791, 10.186, 24.363], [1.157, 9.368, 13.853], [2.937, 4.931, 23.94], [10.854, 3.184, 22.827], [0.422, 10.189, 17.009], [8.191, 4.936, 23.927], [4.235, 6.684, 24.312], [5.6, 6.685, 22.837], [4.606, 1.303, 20.033], [4.234, 10.184, 24.318], [10.654, 3.213, 20.599], [5.77, 2.68, 15.581], [8.37, 3.096, 16.37], [9.437, 1.435, 22.345], [10.695, 5.984, 16.387], [1.469, 4.934, 22.544], [5.598, 10.185, 22.839], [1.258, 3.666, 18.923], [8.442, 9.934, 20.161], [9.788, 4.862, 18.422], [2.461, 6.928, 14.795], [4.183, 8.439, 22.357], [10.608, 0.665, 19.448], [8.05, 3.422, 20.259], [5.3, 2.962, 20.801], [6.612, 8.526, 18.287], [6.712, 8.436, 22.543], [5.601, 3.184, 22.836], [7.138, 1.547, 16.919], [5.633, 10.165, 20.658], [6.715, 1.433, 22.55], [8.608, 3.886, 11.745], [10.856, 6.685, 22.825], [0.346, 6.784, 18.346], [9.488, 6.688, 24.295], [7.044, 10.183, 24.361], [8.19, 8.436, 23.928], [9.44, 4.937, 22.342], [9.244, 10.045, 18.142], [1.79, 3.185, 24.363], [9.486, 10.188, 24.305], [4.187, 1.432, 22.356], [0.651, 2.533, 17.52], [1.705, 0.737, 18.091], [10.791, 6.461, 20.434], [8.192, 1.434, 23.932], [10.852, 10.188, 22.83], [4.235, 3.181, 24.312], [7.051, 8.417, 20.254], [9.019, 1.667, 20.312], [6.715, 4.936, 22.542], [7.045, 3.189, 24.358], [1.793, 6.682, 24.358], [7.964, 6.602, 20.052], [9.485, 3.187, 24.298], [2.822, 6.205, 16.602], [4.186, 4.931, 22.356], [9.123, 5.101, 20.361], [1.468, 1.436, 22.548], [7.046, 6.687, 24.356], [8.097, 1.31, 18.587], [3.196, 7.92, 12.355], [0.324, 1.474, 14.978], [6.246, 7.552, 16.89], [5.442, 0.29, 16.428], [2.688, 1.224, 16.346], [8.96, 5.292, 14.355], [4.663, 6.839, 17.155], [2.604, 8.448, 13.948], [3.077, 0.039, 19.372], [1.912, 7.749, 17.633], [7.756, 2.217, 13.565], [5.545, 7.06, 20.725], [3.221, 8.011, 20.024], [6.061, 2.046, 13.996], [2.085, 5.393, 18.469], [9.563, 4.95, 12.805], [9.63, 8.187, 15.017], [5.706, 4.88, 19.308], [5.826, 0.314, 13.853], [6.534, 9.8, 10.225]]}, "run_times": ["melt and quench of 2 cells with the learned potential PET-MAD, 64 runs (164 atoms): 2,034 to 4,594 s each on 4 vCPUs (AMD EPYC, Intel Xeon).", "r²SCAN relaxation, 128 runs (164 atoms): 271 to 3,019 s each on 16 vCPUs (AMD EPYC, Intel Xeon).", "HSE06 single point, 4 runs (164 atoms): 438 to 837 s each on 16 vCPUs (AMD EPYC, Intel Xeon)."]}